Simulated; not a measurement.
{"formula": "MgTaCo4", "space_group": "F-43m", "property": "electric field gradients and quadrupole couplings", "method": {"name": "r²SCAN", "program": "dft", "known_error": "In our tests on 74 crystals, none a known magnet or with a U, 83 quadrupole couplings lay typically 10% from the measured ones, but small ones can be far off, and in four salts with nearly degenerate d orbitals Fe's Mössbauer splittings were mostly 1.6 to 3 times too large."}, "notes": ["The gradients are for atoms at rest. Vzz is the tensor's principal value of largest size. A coupling is the size of eQVzz/h, for the isotope's tabulated quadrupole moment Q (Stone, IAEA, INDC(NDS)-0833, 2021).", "Spin–orbit coupling is left out, which can move the gradients at and beside Ta. In our tests it moved some heavy elements' by next to nothing, and Bi's in Bi₂Se₃ by over half.", "The gradients are those of the magnetic state, whose order, uneven filling of the orbitals or slight distortion can give a site a gradient or an asymmetry that the structure's symmetry forbids. Where it makes a site's atoms differ, the largest is given. An NQR line leaves out the hyperfine field of that order, which would split it.", "The remaining notes are on the crystal's structure and ground state.", "r²SCAN puts the magnetic metals Cr, Fe and Co too low in energy beside many of their compounds, so one that has been made can seem unstable, most of all where that element is among its competing phases.", "r²SCAN can give a metal moments that are too large, or that the real one lacks, and can choose the wrong order."], "values": {"sites": {"Mg": {"Vzz_1e21_V_per_m2": 0.0}, "Ta": {"Vzz_1e21_V_per_m2": 0.0}, "Co": {"Vzz_1e21_V_per_m2": -4.51, "asymmetry": 0.0, "Vzz_axis": "along ⟨111⟩", "isotope": "59Co", "quadrupole_coupling_size_MHz": 45.8, "highest_NQR_line_MHz": 9.82}}}, "structure": {"cell": {"a": 6.735}, "sites": [["Mg", "4a", 0, 0, 0], ["Ta", "4c", 0.25, 0.25, 0.25], ["Co", "16e", 0.6244, 0.6244, 0.6244]], "relaxed_in": "r²SCAN", "starting_structure": "a calculated one from the Alexandria database"}, "ground_state": {"method": "r²SCAN", "program": "dft", "energy_above_hull_meV_per_atom": 46, "magnetic_order": "ferromagnetic"}, "notes_on_the_results": {"notes": ["Among the atoms of Co, Vzz lies along 4 different directions.", "By Löwdin's projections, Co's d orbitals hold 7.83 electrons, and dxy + dx²−y² − (dxz + dyz)/2 − dz² is +0.02, with z along the axis of Vzz. These counts move charge from anions to cations, so they compare only between sites with like neighbours, and to about 0.03 electron. A positive imbalance makes Vzz more positive, but uneven p orbitals, which aren't counted, often outweigh it."]}, "run_times": {"this_property": ["r²SCAN single point with electric field gradients, 2 runs (6 atoms, spin-polarised): 75 s (14×14×14 k-mesh) and 2.1 min (17×17×17 k-mesh) on 4 vCPUs (AMD EPYC).", "r²SCAN single point (6 atoms, 12×12×12 k-mesh, spin-polarised): 47 s on 4 vCPUs (AMD EPYC).", "Together these used 16 vCPU-minutes."]}}